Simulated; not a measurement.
{"formula": "KNa11", "space_group": "P6/mmm", "property": "electric field gradients and quadrupole couplings", "method": {"name": "r²SCAN", "program": "dft", "known_error": "In our tests on 74 crystals, 83 quadrupole couplings of various elements lay typically 10% from the measured ones, and within 25% four times in five, though small ones can be far off."}, "notes": ["The gradients are for atoms at rest. Vzz is the tensor's principal value of largest size. A coupling is the size of eQVzz/h, for the isotope's tabulated quadrupole moment Q (Stone, IAEA, INDC(NDS)-0833, 2021). A site's number counts its element's sites in the structure's order."], "caution": "Some of these results are doubtful; see the notes after them.", "structure": {"cell": {"a": 12.255, "c": 3.747}, "sites": [["K", "1a", 0, 0, 0], ["Na", "2c", "1/3", "2/3", 0], ["Na", "3f", 0.5, 0, 0], ["Na", "6m", 0.1799, 0.3598, 0.5]], "relaxed_in": "r²SCAN", "starting_structure": "a calculated one from the Alexandria database"}, "values": {"sites": {"K": {"Vzz_1e21_V_per_m2": 1.76, "asymmetry": 0.0, "isotope": "39K", "quadrupole_coupling_size_MHz": 2.57, "highest_NQR_line_MHz": 1.28}, "Na1": {"Vzz_1e21_V_per_m2": -0.09, "asymmetry": 0.0, "Vzz_axis": "along c (towards a neighbouring Na)", "isotope": "23Na", "quadrupole_coupling_size_MHz": 0.237, "highest_NQR_line_MHz": 0.119}, "Na2": {"Vzz_1e21_V_per_m2": 0.05, "asymmetry": 0.9, "Vzz_axis": "at right angles to c (towards a neighbouring Na)", "isotope": "23Na", "quadrupole_coupling_size_MHz": 0.13, "highest_NQR_line_MHz": 0.073}, "Na3": {"Vzz_1e21_V_per_m2": 0.08, "asymmetry": 0.6, "Vzz_axis": "at right angles to c", "isotope": "23Na", "quadrupole_coupling_size_MHz": 0.207, "highest_NQR_line_MHz": 0.11}}}, "ground_state": {"method": "r²SCAN", "program": "dft", "energy_above_hull_meV_per_atom": 16, "magnetic_order": "none"}, "notes_on_the_results": {"notes": ["At Na2, a coarser mesh of k-points changes the gradient by 38%.", "At K, a coarser mesh of k-points may change the gradient by up to a quarter, or by 0.04 × 10²¹ V/m² where it is small.", "Where the asymmetry is near 1, Vzz's sign and axis say little."]}, "run_times": {"this_property": ["r²SCAN single point with electric field gradients (12 atoms, 459 k-points): 10 s on 16 vCPUs (Intel Xeon).", "r²SCAN single point with electric field gradients (12 atoms, 208 k-points): 16 s on 4 vCPUs (Intel Xeon).", "Together these used 3.7 vCPU-minutes."]}}